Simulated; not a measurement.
{"formula": "Ti3Co2Ga", "space_group": "P4/mmm", "property": "magnetocrystalline anisotropy and orbital moments", "method": {"name": "r²SCAN with spin–orbit coupling, in the projected form, by second variation, summed by tetrahedra", "program": "dft", "known_error": "On 20 ferromagnetic metals in our tests, given their measured structures and orders, it had the measured easy direction for 16 and the anisotropy constant within a factor of two for 10, but another order can reverse its sign. r²SCAN has no unique form for spins that can tilt. On 60 random magnets with small cells, in the DFT code but with smearing, older PAW data and coarser k-meshes, the spin–orbit part in its multicollinear form, which we trust less, differed from the projected form's by a median of 21%, and had the other sign for 6. In the projected form, second variation came within 10% of self-consistent runs for 56 of the 58 of those that had both."}, "notes": ["The anisotropy is for 0 K, and includes the dipolar energy. We haven't tested the orbital moments against measurements.", "An element's sites are numbered as they come in the structure.", "The remaining notes are on the crystal's structure and ground state.", "r²SCAN puts the magnetic metals Cr, Fe and Co too low in energy beside many of their compounds, so one that has been made can seem unstable, most of all where that element is among its competing phases.", "r²SCAN can give a metal moments that are too large, or that the real one lacks, and can choose the wrong order."], "structure": {"cell": {"a": 3.023, "c": 9.268}, "sites": [["Ti", "1a", 0, 0, 0], ["Ti", "2g", 0, 0, 0.3179], ["Co", "2h", 0.5, 0.5, 0.1605], ["Ga", "1d", 0.5, 0.5, 0.5]], "relaxed_in": "r²SCAN", "starting_structure": "a calculated one from the Alexandria database"}, "values": {"anisotropy_constant_MJ_per_m3": -0.038, "anisotropy_energy_meV_per_magnetic_atom": -0.01, "easy_plane_at_right_angles_to": "c", "direction_is_clear_of_the_k_point_error": true, "field_that_turns_it_out_of_the_plane_T": 0.24, "spin_magnetisation_T": 0.4, "orbital_moments_μB": {"spins along c": {"Ti1": -0.011, "Ti2": 0.004, "Co": 0.044}, "spins along a": {"Ti1": -0.011, "Ti2": 0.002, "Co": 0.046}}}, "ground_state": {"method": "r²SCAN", "program": "dft", "energy_above_hull_meV_per_atom": 39, "magnetic_order": "ferromagnetic"}, "notes_on_the_results": {"notes": ["Spin–orbit coupling is added to the collinear state by second variation. In r²SCAN the spin moments within atomic spheres are Ti1 −0.26, Ti2 0.16, Co 1.53 μB.", "The spins lie in the plane at right angles to c. Along c they cost 0.0101 meV per magnetic atom more, so K = −0.0382 MJ/m³, to within about 0.0022 from the k-points and how they are summed.", "In meV per magnetic atom, the energy along a less that along c is made of −0.0054 from spin–orbit coupling in second variation with smearing, +0.0012 from removing the smearing and −0.0059 from the dipolar fields between the atoms (without a sample's shape). Half the change in each element's spin–orbit energy is Ti +0.0007, Co −0.0014, Ga −0.0049. That splits what two elements cause together equally between them, and would add up to the first part if second order were exact.", "Orbital moments are means over a site's atoms, projected on orthogonalised (Löwdin) atomic orbitals, in second variation, and positive where parallel to the atom's spin.", "As a magnet it has no easy axis, and so no magnetic hardness.", "The dipolar part is summed over the spin density of the run without spin–orbit coupling. It leaves out each atom's field on itself, taking an atom to be all the points that lie nearest to it. With touching spheres as the atoms, it would be −0.0058 meV per magnetic atom, in place of −0.0059.", "In its projected form, r²SCAN sees the spin density only along the direction that is being tested, so a tilt of the spins away from that direction has no exchange field.", "The finest k-mesh has 3,456 points. The directions' energies are summed on it by tetrahedra, which have no smearing but converge more slowly with the k-mesh. The density, the spin and orbital moments and the elements' shares have a Gaussian smearing of 0.1 eV. The PAW data and the cutoff, of 561 eV, are the defaults of the DFT code."]}, "run_times": {"this_property": ["r²SCAN single point (6 atoms, 432 k-points, spin-polarised): 10 s on 4 vCPUs (Intel Xeon).", "NumPy and SciPy, dipolar sum over the spin density: 2 s on 4 vCPUs (Intel Xeon).", "r²SCAN single point with force-theorem magnetic anisotropy, continued from the converged state (6 atoms, 432 k-points, 3,456-point k-mesh for the non-self-consistent bands, spin-polarised): 1.9 min on 4 vCPUs (Intel Xeon).", "Together these used 8.6 vCPU-minutes."]}}